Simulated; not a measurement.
{"formula": "Cr2VSe4", "space_group": "C2/m", "property": "lattice thermal conductivity", "of": {"temperature_K": 600}, "method": {"name": "the phonons' Boltzmann equation with three-phonon, four-phonon and isotope scattering but none by spins, and wave-like tunnelling between branches, on forces from r²SCAN", "program": "The DFT code, phono3py 4.13 and FourPhonon 1.3, with our own scripts for the force constants", "known_error": "In our test of r²SCAN near 300 K on 44 crystals that are bonded in three dimensions, it lay typically 13% above single crystals' measured values and 50% above polycrystals', and one in ten was off by a factor of 2. None of those was a metal or a magnet, or held hydrogen."}, "notes": ["The crystal is taken as perfectly ordered, and any mixing of its elements on one kind of site, as in a solid solution, would usually lower the conductivity, and greatly if their masses differ widely.", "The conductivity is a mean over directions, for the perfect lattice as it is at 0 K, whether or not that survives to this temperature.", "The force constants were fitted to the forces in 100 randomly displaced supercells, with Born charges found by perturbation theory with PBEsol+U, on the crystal as relaxed in that, with a U of 2.8 eV on Cr and 2.4 eV on V.", "The strongest bonds set the cubic forces' share, which says little of a loosely held atom.", "The carriers' medians are weighted by the heat that each mode carries, and that of the free path needn't be the product of the other two. These medians follow whichever modes still carry the heat, so more scattering can raise them.", "Branches are counted from the lowest at each wavevector.", "The phonons' mesh has 1,530 wavevectors, and a listed mode's share of the heat is that of all its equivalent wavevectors together. The modes nearest Γ also stand for the longer waves that the mesh misses, so their shares, and those of the lowest frequencies, depend on the mesh.", "Tunnelling between branches is in the conductivity, and is left out of the shares of the heat and of the medians.", "An element's sites are numbered in the order in which the structure lists them.", "The heat capacity and the diffusivity too are the vibrations' alone.", "Wavevectors q are in the reciprocal axes of the conventional cell.", "The remaining notes are on the crystal's structure and ground state.", "r²SCAN can choose the wrong magnetic order, or give one to a crystal that really has none."], "caution": "The crystal's structure or ground state is in some doubt; see the notes after the results.", "values": {"conductivity_W_per_m_K": 4.2, "conductivity_by_axis_W_per_m_K": {"a": 3.4, "b": 5.1, "c": 4.0}, "isotopically_pure_conductivity_W_per_m_K": 4.2, "conductivity_in_100_nm_grains_W_per_m_K": 3.2, "conductivity_by_axis_within_one_100_nm_grain_W_per_m_K": {"a": 2.6, "b": 4.0, "c": 3.1}, "frequency_below_which_heat_is_carried_in_100_nm_grains_cm-1": {"50%": 75, "90%": 147}, "percent_of_heat_by_the_lowest_three_branches_in_100_nm_grains": 72, "lattice_thermal_diffusivity_mm2_per_s": 2.0, "isochoric_heat_capacity_MJ_per_m3_K": 2.08, "heat_carriers": {"median_free_path_nm": 19, "median_speed_km_per_s": 2.4, "median_lifetime_ps": 7.5, "percent_of_heat_capacity_that_carries_half_the_heat": 2.2}, "frequency_below_which_heat_is_carried_cm-1": {"50%": 66, "90%": 136}, "percent_of_heat_by_frequency_cm-1": {"0 to 20": 6, "20 to 40": 20, "40 to 60": 18, "60 to 80": 19, "80 to 100": 13, "100 to 120": 9, "120 to 140": 5, "140 to 160": 3, "160 to 180": 2, "over 180": 4}, "percent_of_heat_by_branch": {"1": 31, "2": 22, "3": 26, "4": 4, "5": 4, "6": 3, "7 to 21": 10}, "modes_that_carry_the_most_heat": [{"branch": 3, "at": "q = (0, 1/17, 0)", "equivalent_wavevectors": 2, "frequency_cm-1": 25, "speed_km_per_s": 4.6, "lifetime_ps": 51, "percent_of_heat": 1.9}, {"branch": 3, "at": "q = (1/5, 0, 0)", "equivalent_wavevectors": 2, "frequency_cm-1": 23, "speed_km_per_s": 4.2, "lifetime_ps": 61, "percent_of_heat": 1.8}, {"branch": 1, "at": "q = (1/5, 1/17, 0)", "equivalent_wavevectors": 4, "frequency_cm-1": 19, "speed_km_per_s": 2.4, "lifetime_ps": 97, "percent_of_heat": 1.7}, {"branch": 3, "at": "q = (1/5, 1/17, −1/9)", "equivalent_wavevectors": 4, "frequency_cm-1": 40, "speed_km_per_s": 4.5, "lifetime_ps": 22, "percent_of_heat": 1.4}, {"branch": 3, "at": "q = (1/5, 0, −1/9)", "equivalent_wavevectors": 2, "frequency_cm-1": 31, "speed_km_per_s": 4.8, "lifetime_ps": 22, "percent_of_heat": 1.0}, {"branch": 3, "at": "q = (0, 1/17, 1/9)", "equivalent_wavevectors": 4, "frequency_cm-1": 42, "speed_km_per_s": 4.8, "lifetime_ps": 14, "percent_of_heat": 1.0}, {"branch": 3, "at": "q = (0, 0, 1/9)", "equivalent_wavevectors": 2, "frequency_cm-1": 31, "speed_km_per_s": 4.7, "lifetime_ps": 22, "percent_of_heat": 0.9}, {"branch": 3, "at": "q = (1/5, 1/17, 0)", "equivalent_wavevectors": 4, "frequency_cm-1": 37, "speed_km_per_s": 4.6, "lifetime_ps": 14, "percent_of_heat": 0.9}], "heat_capacity_weighted_anharmonic_linewidth_percent_of_frequency": 1.7, "cubic_forces_at_classical_thermal_displacements_percent_of_harmonic": 25, "four_phonon_percent_of_heat_carrying_phonons_scattering": 10, "tunnelling_percent_of_conductivity": 4}, "structure": {"cell": {"a": 13.459, "b": 3.613, "c": 6.381, "beta": 117.82}, "sites": [["Cr", "4i", 0.2546, 0, 0.271], ["V", "2a", 0, 0, 0], ["Se", "4i", 0.1268, 0, 0.4579], ["Se", "4i", 0.367, 0, 0.0338]], "relaxed_in": "r²SCAN", "starting_structure": "a calculated one from the Open Quantum Materials Database"}, "ground_state": {"method": "r²SCAN", "program": "dft", "energy_above_hull_meV_per_atom": 0, "magnetic_order": "antiferromagnetic"}, "notes_on_the_results": {"notes": ["The forces are those of the antiferromagnetic state that was calculated, at 0 K. Its spins then have less symmetry than the crystal, so the fit averages the force constants over their domains, and misses the harmonic forces by 4.0%. Heat that the spins carry is left out, and so is their scattering of phonons. That scattering would lower the lattice's part, above all where the spins are disordered. In our test at 300 K, MnF₂, MnO and MnTe, and NiO and Fe₂O₃ with a U, came out at 0.7 to 1.4 times their measured conductivities, but Cr₂O₃ at 3.4 times.", "The conductivity would be 13% higher without four-phonon scattering, and unchanged in the relaxation-time approximation.", "Our own correction for the longest sound waves, which phono3py's mesh samples poorly, gives 7% of the conductivity.", "The grains' walls are taken to scatter every phonon. The conductivity in grains includes 0.17 W/(m K) of tunnelling, which was calculated again with the walls' scattering added to the modes' widths. The values by axis within one grain include tunnelling.", "Tunnelling isn't calculated again for the mean values without four-phonon scattering and with one isotope of each element, but is held at 0.17 W/(m K).", "By the fitted force constants, the lowest optical mode at Γ is 113 cm⁻¹, with 84% of its kinetic energy on Se (62% on Se2 and 22% on Se1) and 16% on Cr; and the lowest mode of the waves that double the cell, at q = (1, 0, 1/2), is 50 cm⁻¹, with 68% of its kinetic energy on Se (43% on Se1 and 25% on Se2) and 23% on Cr. A mode can be low because its atoms are heavy, so these shares needn't show which atom is held most loosely.", "A separate calculation of its harmonic spectrum, by frozen waves, found no imaginary mode at its own wavevectors.", "The remaining notes are on the crystal's structure and ground state.", "In its magnetic order, a distortion strains the crystal by up to 0.3% and shifts atoms by up to 0.03 Å, which is averaged out in the structure that is given.", "Without a U, the gap in r²SCAN of a compound with moments on an open d shell can be several times too narrow."]}, "run_times": {"this_property": ["Drawing of randomly displaced supercells: 2 s on 4 vCPUs (AMD EPYC).", "r²SCAN single point, 104 runs (spin-polarised): from 20 s (42 atoms, 6 k-points) to 1.8 min (70 atoms, 12 k-points) on 16 vCPUs (AMD EPYC), summing to 80 min.", "PBEsol+U single point, 8 runs (14 atoms, spin-polarised): from 9 s (3×3×3 k-mesh, light settings) to 29 s (48 k-points) on 4 vCPUs (AMD EPYC), summing to 2.9 min.", "PBEsol+U single point, 2 runs (14 atoms, spin-polarised): 20 s (192 k-points) and 21 s (180 k-points) on 16 vCPUs (AMD EPYC).", "PBEsol+U search for the lowest filling of the orbitals, 2 runs (14 atoms, 12 k-points, spin-polarised, light settings): 5 to 9 s each on 4 vCPUs (AMD EPYC).", "PBEsol+U relaxation (14 atoms, 72 k-points, spin-polarised, 5 steps): 25 s on 16 vCPUs (AMD EPYC).", "PBEsol+U single point with band energies, 3 runs (14 atoms, 180 k-points, spin-polarised): from 19 s (bands at 15 k-points) to 42 s (bands at 258 k-points) on 16 vCPUs (AMD EPYC), summing to 82 s.", "PBEsol+U DFPT permittivity and Born charges with their ground state (14 atoms, 180 k-points, further k-points of its own for the field's response, spin-polarised): 5.4 min on 16 vCPUs (AMD EPYC).", "phono3py and FourPhonon, phonon Boltzmann transport with three-phonon scattering and randomly sampled four-phonon processes, after a fit of force constants to given forces (7 atoms, 1,530 three-phonon q-points): 5.8 min on 16 vCPUs (AMD EPYC).", "Together these used 25 vCPU-hours."]}}